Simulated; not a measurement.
{"formula": "Na2OsF6", "space_group": "P-31m", "property": "Mössbauer parameters", "of": {"nucleus": "189Os"}, "method": {"name": "r²SCAN", "program": "dft", "known_error": "These runs use the DFT code's usual PAW data, as the ground state did."}, "notes": ["The parameters are for atoms at rest. Velocities are for the γ ray of 36.2 keV. The coupling is eQVzz, for the ground level's tabulated quadrupole moment Q of +860 mb (Stone, IAEA, INDC(NDS)-0833, 2021).", "The hyperfine field rests on the calculated magnetic order, leaves out its orbital and dipolar parts, which can be as large, and isn't given as a value. It has hardly been tested at this nucleus, and may be several times off.", "The isomer shift is against a source of ¹⁸⁹Ir, from the density at the nucleus by a straight line that is fitted to the measured shifts of 5 sites. So few sites, none of them in an alloy, make the known error itself unsure, and three of them are complex ions, which we calculated in salts of our own choice. We haven't compared this nucleus's calculated couplings with measured ones.", "Spin–orbit coupling is left out, which can move the gradients at and beside Os. In our tests it moved some heavy elements' by next to nothing, and Bi's in Bi₂Se₃ by over half.", "The gradients are those of the magnetic state, whose order, uneven filling of the orbitals or slight distortion can give a site a gradient or an asymmetry that the structure's symmetry forbids.", "The gradient at Os depends on how its open d shell is filled, which spin–orbit coupling, left out here, can change. In our tests on four salts of Fe with nearly degenerate d orbitals, the splittings were mostly 1.6 to 3 times too large.", "The remaining notes are on the crystal's structure and ground state.", "With spin–orbit coupling a gap in r²SCAN is usually too narrow, so it needn't be nearer the real one than the gap without.", "The magnetic orders were compared without spin–orbit coupling, which is strong on Os, and can change which is lowest.", "r²SCAN can choose the wrong magnetic order, or give one to a crystal that really has none."], "caution": "The crystal's structure or ground state is in some doubt; see the notes after the results.", "values": {"sites": {"Os": {"isomer_shift_mm_per_s": 1.58, "quadrupole_coupling_mm_per_s": -32.78, "Vzz_1e21_V_per_m2": -46.0, "asymmetry": 0.0, "Vzz_axis": "along c", "contact_hyperfine_field_T": null}}}, "structure": {"cell": {"a": 5.508, "c": 4.494}, "sites": [["Na", "2c", "1/3", "2/3", 0], ["Os", "1b", 0, 0, 0.5], ["F", "6k", 0.3001, 0, 0.2682]], "relaxed_in": "r²SCAN", "starting_structure": "a calculated one, made by putting other elements into a structure from the Materials Project or the Crystallography Open Database and relaxing it with the learned potential PET-OMat"}, "ground_state": {"method": "r²SCAN", "program": "dft", "energy_above_hull_meV_per_atom": 30, "magnetic_order": "antiferromagnetic", "kind_of_order_is_decided_in_this_method": false}, "notes_on_the_results": {"notes": ["At Os the calculation gives a contact hyperfine field of size 108.7 T.", "By Löwdin's projections in the DFT code, Os's d orbitals hold 5.68 electrons, and dxy + dx²−y² − (dxz + dyz)/2 − dz² is −0.77, with z along the axis of Vzz. These counts move charge from anions to cations, so they compare only between sites with like neighbours, and to about 0.03 electron. A positive imbalance makes Vzz more positive, but uneven p orbitals, which aren't counted, often outweigh it.", "The remaining notes are on the crystal's structure and ground state.", "The magnetic order is undecided, since the lowest states are too close to rank with confidence.", "The gap depends on the order: in r²SCAN and on the same k-points, another state, with a net moment of 2.0 μB per formula unit, has a gap that is 0.09 eV narrower.", "Without a U, the gap in r²SCAN of a compound with moments on an open d shell can be several times too narrow.", "By the formula's charges, its Os has four 5d electrons, and in an octahedron spin–orbit coupling usually leaves such an ion with no moment (J = 0). So the real crystal may well have no moments on Os, and no order of them. In our tests K₂OsBr₆ and Ba₂YIrO₆ kept their moments even with the coupling, though both are really non-magnetic (Warzanowski et al., doi:10.1103/PhysRevB.108.125120, 2023; and Hammerath et al., arXiv:1707.06027, 2017)."]}, "run_times": {"this_property": ["r²SCAN single point with electric field gradients (18 atoms, 192 k-points, spin-polarised): 54 s on 4 vCPUs (Intel Xeon).", "r²SCAN single point (18 atoms, 192 k-points, spin-polarised): 84 s on 16 vCPUs (Intel Xeon).", "Together these used 26 vCPU-minutes."]}}